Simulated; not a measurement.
{"formula": "CrGeOS", "space_group": "Amm2", "property": "magnetic moments under pressure", "method": {"name": "r²SCAN+rVV10, from cells of slightly less and more volume with the shape and atoms relaxed, at 0 K", "program": "dft", "known_error": "In our tests of r²SCAN on three strongly magnetic metals, the net moment's fall with pressure was within 12% of the measured one in two of them, but three times too small in YFe₂, and in 29 crystals whose d ln m/d ln V was 1 or more, another meta-GGA found no magnetic order in half, and typically differed by a factor of two in the rest."}, "notes": ["Its molecules, chains or layers are only weakly bound to one another, so the modulus, and any slope per GPa, is rough.", "The remaining notes are on the crystal's structure and ground state.", "Without a U, r²SCAN+rVV10 can turn an insulating sulfide or selenide with moments into a metal, as r²SCAN did GaV₄S₈ in our tests, though most such metals had no gap in HSE06 either.", "r²SCAN+rVV10 can give a metal moments that are too large, or that the real one lacks, and can choose the wrong order."], "caution": "The crystal's structure or ground state is in some doubt; see the notes after the results.", "values": {"log_moment_slope_with_log_volume": 0.4, "hydrostatic_bulk_modulus_GPa": 43.8}, "structure": {"cell": {"a": 2.843, "b": 3.004, "c": 15.08}, "sites": [["Cr", "2a", 0, 0, 0], ["Ge", "2b", 0.5, 0, 0.2107], ["O", "2b", 0.5, 0, 0.089], ["S", "2b", 0.5, 0, 0.4207]], "relaxed_in": "r²SCAN+rVV10", "starting_structure": "a calculated one from the Alexandria database"}, "ground_state": {"method": "r²SCAN+rVV10", "program": "dft", "energy_above_hull_meV_per_atom": 458, "magnetic_order": "antiferromagnetic"}, "notes_on_the_results": {"notes": ["With 2% less and more volume (steps of 0.02 in ln V), and the shape and atoms relaxed, in the same magnetic order, the pressure changes by +0.95 and −0.80 GPa, which is a bulk modulus of 43.8 GPa. Each 1% of volume changes a by 0.18%, b by 0.30% and c by 0.53%.", "The integral of the spin density's size, which is 0.75 μB per atom, changes by −0.81% when squeezed and by +0.77% when stretched, so d ln m/d ln V is 0.40.", "The remaining notes are on the crystal's structure and ground state.", "Another structure of this formula, one from Alexandria in space group Cm, lies 71 meV per atom below the crystal.", "In its magnetic order, a distortion strains the crystal by up to 0.6% and shifts atoms by up to 0.03 Å, which is averaged out in the structure that is given."]}, "run_times": {"this_property": ["r²SCAN+rVV10 relaxation in a fixed cell, 9 runs (8 atoms, 720 k-points, spin-polarised): from 19 s (1 step) to 64 s (4 steps) on 16 vCPUs, summing to 6.6 min."]}}